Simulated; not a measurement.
{"subject": "Segregation of H to the coincidence interface of Ir(111) with N-terminated TiN(111)", "series": ["Guests at the coincidence interface of Ir(111) with N-terminated TiN(111), in which the guest changes", "H at the interfaces of Ir (fcc), in which the other material or the faces that meet changes"], "method": "Plane-wave PAW r²SCAN, at a cutoff of 570 eV, with no spin–orbit coupling, zero-point energy or entropy. The periodic cell has 184 sites and one guest for every 1.02 nm² of the interface, 10.9 Å from its images. Its size is fixed, and its second interface, whose atoms are held, is 12.8 Å away across the Ir. The learned potential PET-MAD proposed forms at the interface from 106 starts. r²SCAN relaxed 7 of those forms, mostly the likeliest to be lowest. The perfect crystal, in a cell of 108 sites, was searched likewise. The starts had the guest both on sites and in holes, and an atom that it replaces goes to the perfect crystal. A guest beside a vacancy wasn't tried, and a large one may lie lower there. Nor was it tried on the sites of the TiN or inside that, where it may lie lower. Relaxations ran to 0.015 eV/Å, looser than the program's default, on 4 k-points with a Gaussian smearing of 0.25 eV. Each energy is a single point on 25 k-points, at a smearing of 0.15 eV, with a search for lower electronic states, extrapolated to no smearing. In those the program solves a few k-points and interpolates to the rest, which isn't its default, and the search's trials take a coarser mesh. The other cells' meshes are about as dense. The other methods are such single points on r²SCAN's lowest structures, scaled to their own volume of Ir: PBEsol (480 eV, lengths × 0.9959) and RPBE (480 eV, lengths × 1.011). Neighbours are an element's atoms up to 1.25 times as far as its nearest. A segregation energy is a form's energy less that of the guest's lowest form in the perfect crystal, so a negative one means that the interface binds it. Whether the guest would dissolve or precipitate isn't tested.", "known_errors": "In our tests on 6 cases at interfaces, twice the area moved the lowest segregation energy by 0.04 eV on average (8% of the mean size, and at most 0.11 eV), and the change in the work of separation by 0.07 eV on average (8% of the mean size, and at most 0.18 eV). Harder searches on other potentials found a form over 0.05 eV lower, in the bulk or at the interface, in none of 20 random cases, and on the faces in 4 of 20. None of those tests had a compound wire or SiO2. ", "lab_check": "Too few measurements could be compared to pass or fail our segregation energies at interfaces. Against the only one, a loosely measured enthalpy at Al's interface with Al₂O₃, r²SCAN bound the guest too weakly, by 57% of the measured size.", "clean_interface": {"method": "r²SCAN", "surface_cells_of_wire_and_partner": [16, 13], "angle_between_their_shortest_lattice_vectors_deg": 13.9, "wire_strain_percent": 0, "partner_principal_strains_percent": [0.8, 0.8], "wire_thickness_A": 12.8, "partner_thickness_A": 8.9, "wire_atoms_in_a_full_layer": 16, "wire_atoms_added_at_the_interface": -3, "wires_outer_layers": [{"atoms": 13, "spacing_from_the_partners_first_layer_A": 1.87}], "pairs_across_the_interface": {"Ir-N": {"shortest_A": 1.98, "within_2.54_A": {"pairs_per_nm2": 12.7, "mean_A": 2.0}}, "Ir-Ti": {"shortest_A": 2.95, "within_3.61_A": {"pairs_per_nm2": 29.3, "mean_A": 3.27}}}, "work_of_separation_J_m2": 2.52, "parted_face": "The faces keep the interface's own arrangement or number of atoms, so they aren't both perfect.", "work_of_adhesion_against_a_perfect_face_J_m2": 1.86, "work_of_parting_one_layer_within_the_wire_J_m2": 4.74, "found_by": "learned potentials' searches over translations and the number of the wire's atoms, with the lowest forms relaxed in r²SCAN. The orientation and termination were chosen, and the interface was kept sharp."}, "in_the_perfect_crystal": [{"form": "interstitial", "r²SCAN": {"nearest_site_of_the_clean_cell_A": 1.92, "guest_to_neighbours_A": {"Ir": [1.96, 1.96, 1.97, 1.97, 1.97, 1.97]}, "guest_Voronoi_volume_A3": 7.6, "largest_move_of_the_host_A": 0.05, "guest_Bader_charge_e": -0.02}}, {"form": "interstitial", "r²SCAN": {"nearest_site_of_the_clean_cell_A": 1.66, "guest_to_neighbours_A": {"Ir": [1.77, 1.77, 1.77, 1.77]}, "guest_Voronoi_volume_A3": 8.7, "largest_move_of_the_host_A": 0.1, "guest_Bader_charge_e": -0.19, "above_the_lowest_eV": 0.16}}], "at_the_interface": [{"form": "interstitial, 1.4 Å from the plane", "such_places_per_nm2": 0.98, "r²SCAN": {"nearest_site_of_the_clean_cell_A": 1.6, "guest_to_neighbours_A": {"Ir": [1.69, 1.74], "N": [2.32]}, "guest_Voronoi_volume_A3": 14.7, "largest_move_of_the_host_A": 0.14, "guest_Bader_charge_e": -0.06, "segregation_energy_eV": -1.16}}, {"form": "interstitial, 1.0 Å from the plane", "such_places_per_nm2": 0.98, "r²SCAN": {"nearest_site_of_the_clean_cell_A": 1.69, "guest_to_neighbours_A": {"Ir": [1.7, 1.78]}, "guest_Voronoi_volume_A3": 12.3, "largest_move_of_the_host_A": 0.06, "guest_Bader_charge_e": -0.05, "segregation_energy_eV": -1.13}}, {"form": "interstitial, 1.0 Å from the plane", "such_places_per_nm2": 0.98, "r²SCAN": {"nearest_site_of_the_clean_cell_A": 1.67, "guest_to_neighbours_A": {"Ir": [1.59]}, "guest_Voronoi_volume_A3": 14.3, "largest_move_of_the_host_A": 0.08, "guest_Bader_charge_e": -0.02, "segregation_energy_eV": -1.06}}, {"form": "interstitial, 1.1 Å from the plane", "such_places_per_nm2": 0.98, "r²SCAN": {"nearest_site_of_the_clean_cell_A": 1.66, "guest_to_neighbours_A": {"Ir": [1.67, 1.85]}, "guest_Voronoi_volume_A3": 12.0, "largest_move_of_the_host_A": 0.06, "guest_Bader_charge_e": -0.05, "segregation_energy_eV": -0.92}}, {"form": "interstitial, 1.1 Å from the plane", "such_places_per_nm2": 0.98, "r²SCAN": {"nearest_site_of_the_clean_cell_A": 1.7, "guest_to_neighbours_A": {"Ir": [1.68, 1.85]}, "guest_Voronoi_volume_A3": 11.9, "largest_move_of_the_host_A": 0.06, "guest_Bader_charge_e": -0.04, "segregation_energy_eV": -0.9}}, {"form": "in place of Ir, 1.5 Å from the plane", "such_places_per_nm2": 0.98, "r²SCAN": {"site_without_the_guest": {"neighbours": "1 N at a mean 2.04 Å and 6 Ir at a mean 2.70 Å", "Voronoi_volume_A3": 15.8}, "guest_off_that_site_A": 1.35, "guest_to_neighbours_A": {"Ir": [1.59]}, "guest_Voronoi_volume_A3": 18.6, "largest_move_of_the_host_A": 0.19, "guest_Bader_charge_e": -0.05, "segregation_energy_eV": -0.77}}], "lowest_form": {"segregation_energy_eV": {"r²SCAN": -1.16, "PBEsol": -1.09}, "agreement": "The methods agree on the sign. In r²SCAN and PBEsol the interface binds the guest. They span 0.07 eV, or 6% of the largest."}, "cohesion": {"method": "The cell is parted between its two materials by 13 Å of vacuum, with a dipole correction, and relaxed. The change in the work of separation is the guest's energy on the faces less that in its lowest form at the interface (Rice and Wang's measure), so a positive one strengthens it and a negative one embrittles it. This is ideal brittle parting, with no plasticity, and it matters only as far as the guest gathers there. r²SCAN relaxed 5 of the potential's forms on the faces. The two materials stay joined at the cell's second interface.", "lab_check": "This sort missed its lab check, of the sign of a guest's effect on adhesion. With the guest in the lowest form that counted on either face, r²SCAN (in some cases r²SCAN+rVV10) had the right sign in 12 of 13 cases where it lowers a measured adhesion, and in 6 of 11 where it raises one (3 of 11 before we found values on oxides' faces unsound, and stopped counting them). With the guest kept on the wire's face those were 9 of 13 and 9 of 11. Most of the measurements are loose, and a bare face can be far more reactive than a real one.", "with_the_guest_on_the_face_of_the_wire": {"form": "added, 0.9 Å beyond the outermost plane of the face of Ir", "r²SCAN": {"guest_to_neighbours_A": {"Ir": [1.78, 1.8]}, "largest_move_of_the_host_A": 0.04, "guest_Bader_charge_e": -0.18, "change_in_work_function_eV": 0.04, "segregation_energy_eV": -1.86}, "change_in_work_of_separation_eV_per_guest": {"r²SCAN": -0.7, "PBEsol": -0.64}, "at_this_coverage": {"r²SCAN": {"J_m2": -0.11, "percent_of_the_clean_work": -4.3}}, "agreement": "The methods agree on the sign. In r²SCAN and PBEsol it lowers the work of this parting, which isn't the easiest. They span 0.06 eV, or 9% of the largest."}, "with_the_guest_on_the_face_of_the_other_material": {"form": "added, 1.1 Å beyond the outermost plane of the face of TiN", "r²SCAN": {"guest_to_neighbours_A": {"N": [1.02]}, "largest_move_of_the_host_A": 0.09, "guest_Bader_charge_e": 0.43, "change_in_work_function_eV": -0.47, "segregation_energy_eV": -2.29}, "change_in_work_of_separation_eV_per_guest": {"r²SCAN": -1.13, "PBEsol": -1.19}, "at_this_coverage": {"r²SCAN": {"J_m2": -0.18, "percent_of_the_clean_work": -7.0}}, "agreement": "The methods agree on the sign. In r²SCAN and PBEsol it lowers the work of separation of the interface. They span 0.06 eV, or 5% of the largest."}}, "structure": {"about": "The lowest form at the interface, relaxed in r²SCAN, in Å, from the guest outwards. The interface is normal to z.", "cell": [[10.875, 0.0, 0.0], [-5.437, 9.418, 0.0], [0.025, 1.084, 21.751]], "atoms": "H 0.00 0.00 0.00; Ir -1.43 -0.67 0.60; Ir -0.24 -0.10 -1.72; N -0.38 -0.19 2.28; Ir 2.59 1.27 0.47; Ir 1.11 2.18 -1.69; Ir 2.46 -0.15 -1.67; Ir 1.03 -2.45 -1.69; Ir -1.59 2.29 -1.69; Ir -0.52 -3.25 0.51; Ir -2.90 1.62 0.46; Ir -2.93 -0.06 -1.67; Ir -1.68 -2.43 -1.65; Ti 0.85 1.05 3.20; N 2.55 0.59 2.34; N 0.51 2.75 2.28; Ti 0.13 -1.89 3.18; Ir 0.98 3.54 0.49; N 1.80 -2.40 2.30; Ti -2.04 0.25 3.26; Ir 2.26 -3.09 0.47; N -2.46 1.95 2.38; N -1.13 -3.14 2.41; Ir 1.09 0.66 -3.91; N -3.29 -0.94 2.30; Ir 4.02 -1.09 0.48; Ir -0.28 -1.68 -3.91; Ir -4.17 -0.88 0.47; Ir -1.63 0.68 -3.92; Ir -1.62 4.07 0.47; Ti 2.99 -1.11 3.25; Ti -1.18 3.19 3.26; Ir 3.83 2.21 -1.70; Ir -3.32 -3.42 0.49; N 1.32 -0.68 4.59; Ir 3.79 -2.49 -1.69; N -0.75 1.50 4.60; Ir 2.43 -1.68 -3.90; Ir -0.26 4.60 -1.69; Ir -0.26 3.02 -3.90; N -1.61 -1.39 4.61; Ti -2.84 -2.64 3.29; Ir -4.33 2.27 -1.69; Ir -2.99 -1.68 -3.89; Ti 3.80 1.77 3.34; Ti 1.74 3.95 3.30; N 4.64 -1.64 2.31; Ir 2.41 4.58 -1.69; N 3.45 3.46 2.43; Ir 5.20 -0.14 -1.69; Ir 3.82 0.66 -3.90; Ir 2.46 3.02 -3.91; N 2.16 2.23 4.64; Ir 2.43 -4.78 -1.69; Ti 2.23 -4.07 3.30; Ir 1.07 -4.03 -3.91; Ir -2.98 3.04 -3.91; Ti -0.33 -0.19 5.77; Ir -5.62 1.42 0.47; Ti -4.11 2.42 3.34; Ir -1.64 -4.03 -3.90; Ir -4.33 0.67 -3.90; N 0.50 -3.57 4.64; Ir -4.40 3.91 0.47; Ti -4.98 -0.45 3.30; N -3.70 0.78 4.65; N -5.40 1.28 2.44; Ir 1.09 -0.90 -6.12; N 4.25 0.05 4.64; Ir -0.26 1.47 -6.13; N 0.08 4.40 4.61; Ti 2.57 0.53 5.83; Ir -1.64 -0.89 -6.13; N 3.88 -4.55 2.30; N 3.42 -2.85 4.61; Ti 0.51 2.73 5.82; Ti 1.75 -2.40 5.80; N -4.49 4.12 2.44; N -2.84 3.67 4.64; Ti -2.39 2.00 5.82; Ti -1.18 -3.08 5.80; Ir 5.16 -1.69 -3.91; Ti -3.31 -0.90 5.80; Ir 2.46 1.45 -6.13; N -2.44 -4.29 4.65; Ir 3.80 -4.03 -3.90; Ti 5.10 -3.31 3.32; Ir -0.28 -3.25 -6.12; Ir -2.98 1.46 -6.13; N 0.91 1.01 7.00; Ir 6.50 -2.47 -1.69; N 0.07 -1.89 6.97; N -2.00 0.30 6.97; Ir 3.80 -0.91 -6.13; Ir 1.10 3.81 -6.15; Ir 2.45 -3.25 -6.15; Ir -1.62 3.81 -6.14; Ir -5.70 3.03 -3.92; Ir -2.99 -3.25 -6.13; Ir -5.76 4.61 -1.68; Ir -4.36 -0.90 -6.13; Ti 3.40 3.45 5.86; Ti 4.64 -1.65 5.83; N 3.00 -1.17 7.02; Ti -1.58 4.87 5.83; N -1.18 3.20 7.03; N -2.87 -2.59 6.98; N -5.79 2.95 4.69; Ti -5.38 1.27 5.86; N 6.77 -3.77 2.30; Ir -7.16 3.73 0.47; N 6.34 -2.11 4.61; N 3.83 1.74 7.06; N 1.72 3.92 7.03; Ir -0.29 -0.10 -8.35; Ti -6.14 4.62 3.35; N 2.17 -4.06 7.04; Ir -4.34 3.82 -6.11; Ti 1.35 -0.77 8.32; Ti -4.50 4.14 5.86; Ir -5.71 1.45 -6.11; Ti -0.73 1.47 8.33; N -4.09 2.48 7.03; Ti -1.61 -1.38 8.30; N -4.95 -0.42 7.02; Ir 6.52 -4.04 -3.91; Ir 2.41 -0.09 -8.32; Ir 5.17 -3.26 -6.14; Ir 1.10 2.27 -8.36; Ir 1.07 -2.44 -8.36; Ir -1.63 2.22 -8.33; Ir -1.63 -2.46 -8.36; Ir -3.01 -0.14 -8.35; Ti 2.15 2.15 8.41; Ti 0.42 -3.58 8.36; Ti -3.64 0.86 8.35; N -0.32 -0.25 9.22; N 5.08 -3.33 7.04; Ti 0.04 4.38 8.34; Ir 3.86 2.26 -8.31; Ti 4.31 0.07 8.41; Ti 3.43 -2.86 8.33; Ir 3.77 -2.49 -8.36; Ti -2.86 3.71 8.34; Ir -0.24 -4.81 -8.35; Ir -4.32 2.22 -8.35; N 2.58 0.41 9.30; Ti 6.73 -3.78 5.82; Ti -2.54 -4.27 8.34; N 0.50 2.67 9.34; N 1.71 -2.44 9.28; N -2.35 2.00 9.29; Ir 5.16 -0.16 -8.32; N -1.26 -3.07 9.22; N -3.23 -0.85 9.22; Ir 2.44 -4.82 -8.33; Ir -7.07 3.81 -6.11; N -6.21 4.64 7.02; N 3.29 3.49 9.31; N 4.69 -1.61 9.35; Ir 1.03 0.80 -10.57; Ir -0.30 -1.62 -10.55; Ti -5.86 3.00 8.43; Ti 6.35 -2.06 8.36; Ir -1.75 0.68 -10.55; N -5.27 1.33 9.31; N -1.61 4.88 9.50; Ir 6.53 -2.50 -8.35; Ir 2.39 -1.52 -10.55; Ir 5.19 -4.83 -8.33; Ir -0.28 3.04 -10.50; Ir 3.81 0.67 -10.39; Ir -3.03 -1.74 -10.54; N -4.58 4.17 9.33; Ir 2.62 2.99 -10.55; Ir 1.16 -3.94 -10.55; Ir -2.96 3.03 -10.51; Ir -1.55 -4.05 -10.54; Ir -4.46 0.54 -10.55; Ir 5.09 -1.80 -10.57; Ir 3.81 -4.06 -10.51; N 6.70 -3.74 9.29; Ir -5.55 3.02 -10.57; Ir 7.93 -4.82 -8.35; Ir 6.58 -4.15 -10.55"}, "notes_on_the_results": {"doubts": ["In RPBE, at the interface, there's no value. Another form or spin state lies over 0.05 eV below r²SCAN's lowest there, in that method."]}, "run_times": ["relaxations with the learned potential PET-MAD, which propose the guest's sites, 3 runs (108 to 184 atoms): 157 to 1,058 s each on 16 vCPUs (AMD EPYC, Intel Xeon).", "r²SCAN relaxation, 4 runs (108 to 109 atoms): 135 to 342 s each on 8 vCPUs (AMD EPYC).", "r²SCAN single point, with a search for lower electronic states, in the DFT code, 2 runs (108 to 184 atoms): 302 to 1,855 s each on 16 vCPUs (AMD EPYC).", "r²SCAN single point, with a search for lower electronic states, in the DFT code, 2 runs (109 atoms): 42 to 46 s each on one H100.", "PBEsol stresses of the perfect crystal, for its lattice, in the DFT code (1 atoms): 5 s on 16 vCPUs (AMD EPYC).", "PBEsol single point, with a search for lower electronic states, in the DFT code, 8 runs (108 to 185 atoms): 21 to 62 s each on one H200.", "RPBE stresses of the perfect crystal, for its lattice, in the DFT code (1 atoms): 5 s on 16 vCPUs (AMD EPYC).", "RPBE single point, with a search for lower electronic states, in the DFT code (109 atoms): 26 s on one H100.", "RPBE single point, with a search for lower electronic states, in the DFT code, 7 runs (108 to 185 atoms): 22 to 50 s each on one H200.", "r²SCAN relaxation, 2 runs (184 atoms): 456 to 675 s each on 16 vCPUs (AMD EPYC).", "r²SCAN relaxation, 14 runs (184 to 185 atoms): 15 to 26 s each on one H200.", "r²SCAN single point, with a search for lower electronic states, in the DFT code, 10 runs (184 to 185 atoms): 54 to 96 s each on one H200."]}